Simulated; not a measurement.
{"formula": "Hf3NiRu2", "space_group": "P4/mmm", "property": "Bader charges", "method": {"name": "r²SCAN, with Bader's analysis of the density", "program": "our DFT code", "known_error": "In our tests on over 100 crystals, our DFT code's and VASP's mean charges of an element differed by 0.01 e in the median, and by about 0.3 e at most, in perchlorates, where our DFT code's match a calculation with all the electrons."}, "notes": ["Sites are numbered by element in the order of the structure's list, and are given only where an element's atoms differ by 0.05 e or more.", "A Bader charge is not an oxidation state: in a salt it's usually smaller, and in an alloy it also counts how the atoms share the space.", "Our own script averages the atoms' charges, and gives any maximum of the density on a bond between two like atoms of a non-metal or metalloid to those atoms.", "Electrons between the atoms, as in an electride, count as an atom's unless the density has a maximum there.", "The values leave out spin–orbit coupling.", "The remaining notes are on the crystal's structure and ground state.", "r²SCAN can give a metal moments that are too large, or that the real one lacks, and can choose the wrong order."], "values": {"mean_charges_e": {"Hf": 1.52, "Ni": -1.31, "Ru": -1.62}, "charges_of_unlike_sites_e": {"Hf1": 1.56, "Hf2": 1.49}, "mean_basin_volumes_Å3": {"Hf": 13.3, "Ni": 17.4, "Ru": 21.0}}, "structure": {"cell": {"a": 3.216, "c": 9.601}, "sites": [["Hf", "1a", 0, 0, 0], ["Hf", "2g", 0, 0, 0.3378], ["Ni", "1d", 0.5, 0.5, 0.5], ["Ru", "2h", 0.5, 0.5, 0.1695]], "relaxed_in": "r²SCAN", "starting_structure": "a calculated one from the Alexandria database"}, "ground_state": {"method": "r²SCAN", "program": "our DFT code", "energy_above_hull_meV_per_atom": 59, "magnetic_order": "antiferromagnetic"}, "run_times": {"this_property": ["Our DFT code, r²SCAN single point with Bader charges (12 atoms, 512 k-points, spin-polarised): 39 s on 16 vCPUs (AMD EPYC)."]}}